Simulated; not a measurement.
{"formula": "Cs3CdH5", "space_group": "I4/mcm", "property": "effective masses", "method": {"name": "r²SCAN without spin–orbit coupling or phonons, as the bare bands' conductivity masses, averaged over each edge's carriers at 300 K", "program": "The DFT code and BoltzTraP2 26.3.1", "known_error": "In our tests against HSE06 with spin–orbit coupling, r²SCAN's mean masses were 8% off for the electrons of 12 semiconductors and 13% off for the holes of nine, which were mostly too light."}, "notes": ["A carrier's mass is the harmonic mean over directions.", "The distance to the next band is the least at one k-point, among the states within 0.1 eV of the edge.", "The remaining notes are on the crystal's structure and ground state.", "The gap in r²SCAN is typically 20 to 30% too narrow, by our tests."], "values": {"electron_mass_mₑ": 0.86, "electron_masses_by_direction_mₑ": {"in the ab plane": 1.1, "along c": 0.57}, "electron_density_of_states_mass_mₑ": 1.9, "effective_density_of_conduction_states_at_300_K_per_cm3": 6.3e+19, "conduction_bottom_at": "Γ", "distance_to_the_next_conduction_band_eV": 0.0, "hole_mass_mₑ": 0.93, "hole_masses_by_direction_mₑ": {"in the ab plane": 0.97, "along c": 0.85}, "hole_density_of_states_mass_mₑ": 0.89, "effective_density_of_valence_states_at_300_K_per_cm3": 2.1e+19, "valence_top_at": "Γ", "distance_to_the_next_valence_band_eV": 0.98}, "structure": {"cell": {"a": 8.376, "c": 12.7}, "sites": [["Cs", "4a", 0, 0, 0.25], ["Cs", "8h", 0.1797, 0.6797, 0], ["Cd", "4b", 0, 0.5, 0.25], ["H", "4c", 0, 0, 0], ["H", "16l", 0.1243, 0.6243, 0.3365]], "relaxed_in": "r²SCAN", "starting_structure": "a calculated one from the Materials Project"}, "ground_state": {"method": "r²SCAN", "program": "dft", "energy_above_hull_meV_per_atom": 0, "magnetic_order": "none"}, "run_times": {"this_property": ["r²SCAN single point with band energies (18 atoms, 3×3×3 k-mesh, bands at 18 k-points): 12 s on 4 vCPUs (AMD EPYC).", "r²SCAN single point with band energies, 5 runs (18 atoms, 3×3×3 k-mesh): from 13 s (bands at 96 k-points) to 26 s (bands at 320 k-points) on 16 vCPUs (AMD EPYC), summing to 92 s.", "BoltzTraP2, band interpolation and Boltzmann transport (18 atoms, 6 bands, 363 irreducible k-points): 7 s on 4 vCPUs (AMD EPYC).", "Together these used 26 vCPU-minutes."]}}